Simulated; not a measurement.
{"fragment": "Zn(C2H5)F", "formula": "ZnC2H5F", "face": "W(110)", "about": "Part of a network of reactions for the thermal atomic layer deposition of W on itself. The slab was cut from the crystal at rev-vdW-DF2's lattice (a = 3.172 Å), and is 6.7 Å thick, with its lowest 50% of atoms held. In rev-vdW-DF2's tests of this slab with Cl, CO and an adatom, a finer k-mesh than the energies' moved an energy of adsorption by up to 0.04 eV (2.1%), a wider cell (where the site was the same) by 0.010 eV (0.5%), and more held layers by 0.02 eV (0.8%), where the percentages are of those energies' mean size.", "method": "Plane-wave PAW DFT. rev-vdW-DF2 made the structures and vibrations, from starts that learned potentials proposed, and r²SCAN+rVV10, optB88-vdW and RPBE are single points on those structures. optB88-vdW is close kin to rev-vdW-DF2, so their agreement shows little, and RPBE has no dispersion, so it binds large fragments too weakly. A star marks what is adsorbed. Each fragment is alone in its cell on a clean face, where a film that grows is crowded and rough. Energies are electronic, with no zero-point energy unless they say so. The slab is W64, with its lowest 32 atoms held, in a cell of 1.14 nm² by 25 Å, with a dipole correction. Its k-mesh is 3×3 for structures and 3×3 for energies, which are extrapolated from a Gaussian smearing of 0.2 eV. Each energy had a search for lower electronic states. rev-vdW-DF2's also tested for a magnet, and the other methods have spin only where it found one. Free molecules and solids were relaxed in rev-vdW-DF2 too, in cells and meshes of their own, and each method has one cutoff for them and the slab. Atoms count as bonded within 1.22 times the sum of their covalent radii plus 0.1 Å, and hollows of different stacking aren't told apart. Wavenumbers are with the slab held still, so by the reduced mass the stretch of a bond to one of its atoms is too low, by up to about half where that atom is much the lighter.", "search": "The learned potential PET-MAD relaxed 112 starts, which were made by docking it at random sites. It then tried 64 changes to the lowest. Another learned potential relaxed 144 more starts. DFT relaxed 5 of the proposed structures.", "known_errors": ["Against 9 binding energies of H, O and small molecules on Ru, Rh and Ir, derived from measurements, the mean absolute error was 0.33 eV (29% of the mean size) in rev-vdW-DF2, 0.49 (43%) in r²SCAN+rVV10, 0.33 (29%) in optB88-vdW and 0.29 (25%) in RPBE. In rev-vdW-DF2, all of them were too strong. RPBE's error is mostly that of NH₃ and two alkanes, which it binds too weakly or not at all. In rev-vdW-DF2, 7 differences between them of over 0.2 eV (0.61 on average) were 25% off, and 100% had the right sign. So rev-vdW-DF2 missed our pass mark (0.2 eV and 25%, with differences under 50% off and 85% right in sign). Trends between faces are barely tested. No measured case had a halogen, a precursor or a large ligand, or was on Mo or a compound.", "In all 26 whole reactions that were checked against tabulated enthalpies (of metal halides, carbonyls and RuO₄), all four methods put the way from the gaseous precursor to the film too far uphill, by a mean 1.6 to 1.9 eV a molecule (47% to 57% of the mean size). Their spread doesn't show this error, and how it's shared among the steps is unknown.", "A random 75 early fragments were searched again, about three times as hard and from another seed. In rev-vdW-DF2 that found a state over 0.1 eV lower (3% of a mean formation energy) in 6 of them, by at most 0.8 eV. The larger ones among them had had about 50 to 65 starts on PET-MAD, where later ones have 112."], "first_starts_that_became_something_else_on_PET-MAD": {"Zn(C2H5)* + F*": 62, "ZnF* + C2H5*": 13, "Zn* + C2H5* + F*": 6}, "adsorption_energy_eV": {"reaction": "Zn(C2H5)F(g) → Zn(C2H5)F*", "rev-vdW-DF2": -2.07, "r²SCAN+rVV10": -2.42, "optB88-vdW": -2.13, "RPBE": -1.36, "range": "1.06 eV, 53% of their mean size (0.35 eV without RPBE)", "signs": "agree"}, "formation_energy_eV": {"reaction": "Zn(solid) + 2 CH4(g) + HF(g) → Zn(C2H5)F* + 2 H2(g)", "rev-vdW-DF2": -0.31, "r²SCAN+rVV10": -0.32, "optB88-vdW": -0.44, "RPBE": 0.3, "range": "0.74 eV, 216% of their mean size (0.13 eV without RPBE)", "signs": "differ, but only by RPBE's"}, "desorption": {"about": "Whole, by detailed balance with an ideal gas, assuming that every collision sticks with no barrier, on 15 sites a nm². It may react sooner. The adsorbate's atoms vibrate harmonically on a rigid slab, with imaginary modes and those under 50 cm⁻¹ raised to that, which understates the entropy of what is loosely bound.", "°C": [200, 300, 400], "rev-vdW-DF2_zero_point_change_on_adsorbing_eV": -0.01, "free_energy_of_adsorption_at_10_Pa_eV": {"rev-vdW-DF2": [-0.88, -0.65, -0.41], "r²SCAN+rVV10": [-1.23, -0.99, -0.76], "optB88-vdW": [-0.94, -0.71, -0.47], "RPBE": [-0.17, 0.06, 0.3]}, "log10_rate_constant_per_s": {"rev-vdW-DF2": [-5.5, -1.8, 0.7], "r²SCAN+rVV10": [-9.2, -4.9, -1.9], "optB88-vdW": [-6.2, -2.4, 0.3], "RPBE": [2.0, 4.4, 6.0], "range": [11.2, 9.3, 7.9], "range_without_RPBE": [3.7, 3.1, 2.6]}}, "in_rev-vdW-DF2": {"bonded": "Zn to 3 W; F to 1 W", "bonds_to_the_slab_Å": {"Zn1–W(s)": [2.71, 2.8, 2.99], "F9–W(s)": [1.98]}, "own_bonds_Å": {"Zn1–C2": 1.97, "C2–H3": 1.1, "C2–H4": 1.1, "C2–C5": 1.52, "C5–H6": 1.1, "C5–H7": 1.1, "C5–H8": 1.1, "Zn1–F9": 2.31}, "bader_charge_e": -0.51, "bader_charges_e": {"Zn1": 0.44, "C2": -0.25, "H3": 0.0, "H4": -0.0, "C5": 0.04, "H6": -0.02, "H7": -0.01, "H8": -0.02, "F9": -0.69}, "work_function_eV": {"clean": 5.02, "with_it": 4.98}, "d_band_centre_of_the_bonded_atoms_when_clean_eV": 0.0, "largest_move_of_a_slab_atom_Å": 0.21, "wavenumbers_cm-1": "30i 31 41 58 70 97 129 169 216 231 470 493 596 886 923 994 1113 1204 1361 1398 1439 1444 2917 2939 2967 2977 2998", "structure_Å": "Zn1 0.00 0.00 2.31; C2 0.39 0.48 4.18; H3 1.16 -0.24 4.53; H4 -0.53 0.27 4.74; C5 0.85 1.92 4.33; H6 0.09 2.64 3.96; H7 1.04 2.18 5.39; H8 1.78 2.12 3.78; F9 -0.53 -2.24 2.17; W(s) -1.47 0.57 0.00; W(s) -0.59 -2.04 0.20; W(s) 1.29 0.58 -0.01"}, "run_times": ["a search for a fragment's poses with the learned potential PET-MAD (73 atoms): 365 s on 16 vCPUs (AMD EPYC).", "relaxations with a learned potential, and not DFT (73 atoms): 35 s on one shared H100.", "rev-vdW-DF2 relaxation of a slab, 6 runs (64 to 73 atoms): 78 to 1,384 s each on 16 vCPUs (AMD EPYC, Intel Xeon).", "rev-vdW-DF2 single point on a slab, with a search for lower electronic states, 3 runs (64 to 73 atoms): 122 to 648 s each on 16 vCPUs (AMD EPYC, Intel Xeon).", "r²SCAN+rVV10 single point on a slab, with a search for lower electronic states, 2 runs (64 to 73 atoms): 151 to 161 s each on 16 vCPUs (AMD EPYC).", "optB88-vdW single point on a slab, with a search for lower electronic states, 2 runs (64 to 73 atoms): 45 to 98 s each on 16 vCPUs (AMD EPYC, Intel Xeon).", "RPBE single point on a slab, with a search for lower electronic states, 2 runs (64 to 73 atoms): 29 to 111 s each on 16 vCPUs (AMD EPYC, Intel Xeon).", "rev-vdW-DF2 force constants of an adsorbate by finite differences in the DFT code, 2 runs (73 atoms): 1,089 to 1,389 s each on 16 vCPUs (AMD EPYC, Intel Xeon)."]}